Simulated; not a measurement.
{"formula": "LaAg", "space_group": "Pnma", "property": "plasma frequency and Fermi velocity", "method": {"name": "r²SCAN", "program": "The DFT code and BoltzTraP2 26.3.1", "known_error": "In our tests on 28 metals, its plasma frequencies missed the measured ones by 13% in the median and were mostly too high, most of all in the magnets Fe and FeSn, at 1.7 and 2.6 times the measured."}, "notes": ["BoltzTraP2 interpolated the bands from 2691 irreducible k-points. The sums over the Fermi surface are at 300 K, without spin–orbit coupling. The plasma frequency is Drude's, unscreened. All electrons are taken to have one mean free path λ, which isn't calculated. Correlations that make electrons heavier are left out."], "values": {"plasma_frequency_eV": 2.36, "rms_fermi_velocity_1e5_m_per_s": 3.2, "resistivity_times_mean_free_path_1e-16_ohm_m2": 30.8, "lowest_plasma_frequency_eV": 2.16, "highest_plasma_frequency_eV": 2.55, "resistivity_times_mean_free_path_along_best_axis_1e-16_ohm_m2": 29.3, "resistivity_times_mean_free_path_along_worst_axis_1e-16_ohm_m2": 32.0}, "structure": {"cell": {"a": 7.761, "b": 4.964, "c": 5.952}, "sites": [["La", "4c", 0.1807, 0.25, 0.1313], ["Ag", "4c", 0.0373, 0.25, 0.631]], "relaxed_in": "r²SCAN", "starting_structure": "a calculated one from the Open Quantum Materials Database"}, "ground_state": {"method": "r²SCAN", "program": "dft", "energy_above_hull_meV_per_atom": 0, "magnetic_order": "none"}, "notes_on_the_results": {"notes": ["The plasma frequency is 2.55 eV along a, 2.34 along c and 2.16 along b, with a root mean square of 2.36. On their own k-mesh, these sums have 0.59 states per eV and atom at the Fermi level.", "The resistivity times λ is 29.3 × 10⁻¹⁶ Ω m² along a, 31.4 along b and 32.0 along c, with a harmonic mean of 30.8."]}, "run_times": {"this_property": ["r²SCAN single point with band energies (8 atoms, 200 k-points, bands at 69 k-points): 25 s on 4 vCPUs (AMD EPYC).", "r²SCAN single point with band energies, 9 runs (8 atoms, 200 k-points): from 10 s (bands at 160 k-points) to 39 s (bands at 1,346 k-points) on 16 vCPUs (AMD EPYC), summing to 3.2 min.", "BoltzTraP2, band interpolation and Boltzmann transport, 5 runs (8 atoms, 8 bands): from 3 s (69 irreducible k-points) to 41 s (2,691 irreducible k-points) on 4 vCPUs (AMD EPYC), summing to 57 s.", "Together these used 57 vCPU-minutes."]}}